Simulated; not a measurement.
{"material": "amorphous Si₀.₈Sr₀.₂O₁.₈ on GaN", "family": "amorphous insulators on GaN and silicon carbide", "design": {"channel": "GaN", "host": "Si", "guest": "Sr", "share": 0.2, "nitrogen": 0}, "what": "one periodic stack of amorphous Si₀.₈Sr₀.₂O₁.₈ and GaN(0001), with two interfaces", "formula": "Ga120Sr8H18N120O81Si32", "method": "Quenched from the melt with the learned potential PET-MAD, and partly relaxed in r²SCAN with the channel's inner planes held. The barriers use this stack's line-up, HSE06 edges for the channel, and dielectric-dependent PBE0 edges for the vibrating glass. The channel is two mirrored halves, whose backs are capped with hydrogen and face each other across a gap.", "check_against_measurements": {"summary": "Barriers for holes were compared with 18 photoemission values from three groups, mostly of simple oxides on GaN. A change of insulator within one group's values was 0.63 eV off, against 1.03 eV for predicting no change, but among the metal oxides alone it was hardly better than predicting no change. Barriers for electrons failed the same check (1.6 eV off, no better than no change), and oxynitrides, the interface's own dipole and the other properties are unchecked.", "properties": {"barrier for holes": {"bar": "missed, with an error in a change of 0.63 eV, where 0.5 was allowed and predicting no change gives 1.03", "least_change_taken_as_resolved": "0.65 eV"}}, "failed": {"barrier for electrons": "an error in a change of 1.63 eV, against a bar of 0.50 and 1.60 for predicting no change"}}, "known_limit": "Against 12 measured cases on GaN and SiC, ten of this method's conduction edges were within about 0.8 eV, as often high as low. MgO's was about 3 eV too low, and that of an oxide of Al and Ti 1.5 eV too high. So a change in the barrier for electrons between insulators was no better than predicting none.", "caveats": ["By our own rule, a cell is partly crystallised if its cations' strongest Bragg peak is over half a perfect crystal's. Glassy ones have 0.15 to 0.4 of it, and some lie between.", "The hybrid's gaps of these glasses can miss those of real films by about 2 eV either way. Silica's is 9.9 eV against a measured 8.9 (Afanas'ev and Stesmans, 2000), and MgO's barriers on GaN are 2.3 eV for holes and 0.1 for electrons, against a measured 1.2 and 2.8 (Supardan and colleagues, 2019)."], "against_photoemission": "This very pair wasn't compared. In the check's SiO₂ on GaN, the barrier for holes is within 0.1 eV of the median of 2 series of measurements (whose values span 1.2 eV). This design may miss by another amount.", "quench_ps": 13.8, "partly_crystallised": false, "strongest_bragg_peak_of_the_cations": 0.194, "barriers_ev": {"electrons": 2.245, "holes": 2.796}, "r2scan_gap_at_one_k_point_ev": 2.357, "largest_force_left_ev_angstrom": 0.046, "structure_from_learned_potential": {"lattice_angstrom": [[9.567, 5.524, 0.0], [-9.567, 5.524, 0.0], [0.0, 0.0, 47.41]], "sites_fractional": [["Ga", 0.0018, 0.5057, 0.5915], ["Ga", 0.1678, 0.8341, 0.5909], ["Ga", 0.0024, 0.0011, 0.5922], ["Ga", 0.1629, 0.3321, 0.5923], ["Ga", 0.3367, 0.6637, 0.5938], ["Ga", 0.3479, 0.1731, 0.5924], ["Ga", 0.5065, 0.5049, 0.591], ["Ga", 0.6707, 0.834, 0.5915], ["Ga", 0.4918, 0.988, 0.5924], ["Ga", 0.6734, 0.3377, 0.5891], ["Ga", 0.8349, 0.6691, 0.5912], ["Ga", 0.8315, 0.1625, 0.5915], ["N", 0.1725, 0.6693, 0.5788], ["N", 0.3325, 0.0002, 0.5783], ["N", 0.1743, 0.1691, 0.5804], ["N", 0.3337, 0.4962, 0.5785], ["N", 0.5012, 0.8276, 0.5782], ["N", 0.5064, 0.3391, 0.5771], ["N", 0.6715, 0.6702, 0.5773], ["N", 0.8372, 0.0018, 0.5769], ["N", 0.6613, 0.1596, 0.5794], ["N", 0.838, 0.5045, 0.5767], ["N", 0.0046, 0.837, 0.5779], ["N", 0.9963, 0.3345, 0.5787], ["Ga", 0.1681, 0.6671, 0.5374], ["Ga", 0.3332, 0.0002, 0.5371], ["Ga", 0.1679, 0.167, 0.5381], ["Ga", 0.3334, 0.4997, 0.5375], ["Ga", 0.5001, 0.8319, 0.5374], ["Ga", 0.5003, 0.3343, 0.5366], ["Ga", 0.6675, 0.6674, 0.5368], ["Ga", 0.8337, 0.9999, 0.5368], ["Ga", 0.6657, 0.1647, 0.5375], ["Ga", 0.8343, 0.5012, 0.5364], ["Ga", 0.0006, 0.8341, 0.537], ["Ga", 0.9993, 0.3334, 0.5373], ["N", 0.0, 0.5, 0.5235], ["N", 0.1667, 0.8333, 0.5235], ["N", 0.0, 0.0, 0.5235], ["N", 0.1667, 0.3333, 0.5235], ["N", 0.3333, 0.6667, 0.5235], ["N", 0.3333, 0.1667, 0.5235], ["N", 0.5, 0.5, 0.5235], ["N", 0.6667, 0.8333, 0.5235], ["N", 0.5, 0.0, 0.5235], ["N", 0.6667, 0.3333, 0.5235], ["N", 0.8333, 0.6667, 0.5235], ["N", 0.8333, 0.1667, 0.5235], ["Ga", 0.0, 0.5, 0.4822], ["Ga", 0.1667, 0.8333, 0.4822], ["Ga", 0.0, 0.0, 0.4822], ["Ga", 0.1667, 0.3333, 0.4822], ["Ga", 0.3333, 0.6667, 0.4822], ["Ga", 0.3333, 0.1667, 0.4822], ["Ga", 0.5, 0.5, 0.4822], ["Ga", 0.6667, 0.8333, 0.4822], ["Ga", 0.5, 0.0, 0.4822], ["Ga", 0.6667, 0.3333, 0.4822], ["Ga", 0.8333, 0.6667, 0.4822], ["Ga", 0.8333, 0.1667, 0.4822], ["N", 0.1667, 0.6667, 0.4687], ["N", 0.3333, 1.0, 0.4687], ["N", 0.1667, 0.1667, 0.4687], ["N", 0.3333, 0.5, 0.4687], ["N", 0.5, 0.8333, 0.4687], ["N", 0.5, 0.3333, 0.4687], ["N", 0.6667, 0.6667, 0.4687], ["N", 0.8333, 1.0, 0.4687], ["N", 0.6667, 0.1667, 0.4687], ["N", 0.8333, 0.5, 0.4687], ["N", 0.0, 0.8333, 0.4687], ["N", 1.0, 0.3333, 0.4687], ["Ga", 0.1667, 0.6667, 0.4275], ["Ga", 0.3333, 1.0, 0.4275], ["Ga", 0.1667, 0.1667, 0.4275], ["Ga", 0.3333, 0.5, 0.4275], ["Ga", 0.5, 0.8333, 0.4275], ["Ga", 0.5, 0.3333, 0.4275], ["Ga", 0.6667, 0.6667, 0.4275], ["Ga", 0.8333, 1.0, 0.4275], ["Ga", 0.6667, 0.1667, 0.4275], ["Ga", 0.8333, 0.5, 0.4275], ["Ga", 0.0, 0.8333, 0.4275], ["Ga", 1.0, 0.3333, 0.4275], ["N", 0.0, 0.5, 0.414], ["N", 0.1667, 0.8333, 0.414], ["N", 0.0, 0.0, 0.414], ["N", 0.1667, 0.3333, 0.414], ["N", 0.3333, 0.6667, 0.414], ["N", 0.3333, 0.1667, 0.414], ["N", 0.5, 0.5, 0.414], ["N", 0.6667, 0.8333, 0.414], ["N", 0.5, 0.0, 0.414], ["N", 0.6667, 0.3333, 0.414], ["N", 0.8333, 0.6667, 0.414], ["N", 0.8333, 0.1667, 0.414], ["Ga", 0.0, 0.5, 0.3727], ["Ga", 0.1667, 0.8333, 0.3727], ["Ga", 0.0, 0.0, 0.3727], ["Ga", 0.1667, 0.3333, 0.3727], ["Ga", 0.3333, 0.6667, 0.3727], ["Ga", 0.3333, 0.1667, 0.3727], ["Ga", 0.5, 0.5, 0.3727], ["Ga", 0.6667, 0.8333, 0.3727], ["Ga", 0.5, 0.0, 0.3727], ["Ga", 0.6667, 0.3333, 0.3727], ["Ga", 0.8333, 0.6667, 0.3727], ["Ga", 0.8333, 0.1667, 0.3727], ["N", 0.1667, 0.6667, 0.3592], ["N", 0.3333, 1.0, 0.3592], ["N", 0.1667, 0.1667, 0.3592], ["N", 0.3333, 0.5, 0.3592], ["N", 0.5, 0.8333, 0.3592], ["N", 0.5, 0.3333, 0.3592], ["N", 0.6667, 0.6667, 0.3592], ["N", 0.8333, 1.0, 0.3592], ["N", 0.6667, 0.1667, 0.3592], ["N", 0.8333, 0.5, 0.3592], ["N", 0.0, 0.8333, 0.3592], ["N", 1.0, 0.3333, 0.3592], ["H", 0.3333, 1.0, 0.3377], ["H", 0.1667, 0.1667, 0.3377], ["H", 0.3333, 0.5, 0.3377], ["H", 0.5, 0.8333, 0.3377], ["H", 0.6667, 0.6667, 0.3377], ["H", 0.6667, 0.1667, 0.3377], ["H", 0.8333, 0.5, 0.3377], ["H", 0.0, 0.8333, 0.3377], ["H", 1.0, 0.3333, 0.3377], ["Ga", 0.9885, 0.4888, 0.9979], ["Ga", 0.162, 0.8339, 0.9997], ["Ga", 0.9975, 0.0021, 0.0033], ["Ga", 0.1675, 0.3368, 0.0039], ["Ga", 0.3376, 0.6735, 0.9959], ["Ga", 0.3281, 0.1698, 0.9997], ["Ga", 0.4983, 0.502, 0.9986], ["Ga", 0.665, 0.8306, 0.9976], ["Ga", 0.4991, 0.0056, 0.0027], ["Ga", 0.6628, 0.3387, 0.9995], ["Ga", 0.8337, 0.6689, 0.0004], ["Ga", 0.8254, 0.1575, 0.0022], ["N", 0.1619, 0.662, 0.0097], ["N", 0.3287, 0.0017, 0.0131], ["N", 0.1652, 0.168, 0.0153], ["N", 0.3356, 0.5089, 0.0135], ["N", 0.5005, 0.8373, 0.0129], ["N", 0.4961, 0.334, 0.0133], ["N", 0.6645, 0.6644, 0.0129], ["N", 0.8268, 0.9929, 0.0151], ["N", 0.6671, 0.1744, 0.0144], ["N", 0.8323, 0.5014, 0.0133], ["N", 0.9994, 0.8339, 0.0153], ["N", 0.9944, 0.3284, 0.0137], ["Ga", 0.1665, 0.6655, 0.053], ["Ga", 0.3321, 0.0004, 0.0546], ["Ga", 0.167, 0.1664, 0.0557], ["Ga", 0.3354, 0.503, 0.0545], ["Ga", 0.5004, 0.833, 0.0541], ["Ga", 0.4998, 0.3338, 0.0544], ["Ga", 0.6664, 0.6665, 0.0541], ["Ga", 0.8317, 0.998, 0.0554], ["Ga", 0.6671, 0.1685, 0.0552], ["Ga", 0.8335, 0.5004, 0.0544], ["Ga", 0.9999, 0.8328, 0.0554], ["Ga", 0.9989, 0.333, 0.055], ["N", 0.0, 0.5, 0.0683], ["N", 0.1667, 0.8333, 0.0683], ["N", 0.0, 0.0, 0.0683], ["N", 0.1667, 0.3333, 0.0683], ["N", 0.3333, 0.6667, 0.0683], ["N", 0.3333, 0.1667, 0.0683], ["N", 0.5, 0.5, 0.0683], ["N", 0.6667, 0.8333, 0.0683], ["N", 0.5, 0.0, 0.0683], ["N", 0.6667, 0.3333, 0.0683], ["N", 0.8333, 0.6667, 0.0683], ["N", 0.8333, 0.1667, 0.0683], ["Ga", 0.0, 0.5, 0.1096], ["Ga", 0.1667, 0.8333, 0.1096], ["Ga", 0.0, 0.0, 0.1096], ["Ga", 0.1667, 0.3333, 0.1096], ["Ga", 0.3333, 0.6667, 0.1096], ["Ga", 0.3333, 0.1667, 0.1096], ["Ga", 0.5, 0.5, 0.1096], ["Ga", 0.6667, 0.8333, 0.1096], ["Ga", 0.5, 0.0, 0.1096], ["Ga", 0.6667, 0.3333, 0.1096], ["Ga", 0.8333, 0.6667, 0.1096], ["Ga", 0.8333, 0.1667, 0.1096], ["N", 0.1667, 0.6667, 0.1231], ["N", 0.3333, 1.0, 0.1231], ["N", 0.1667, 0.1667, 0.1231], ["N", 0.3333, 0.5, 0.1231], ["N", 0.5, 0.8333, 0.1231], ["N", 0.5, 0.3333, 0.1231], ["N", 0.6667, 0.6667, 0.1231], ["N", 0.8333, 1.0, 0.1231], ["N", 0.6667, 0.1667, 0.1231], ["N", 0.8333, 0.5, 0.1231], ["N", 0.0, 0.8333, 0.1231], ["N", 1.0, 0.3333, 0.1231], ["Ga", 0.1667, 0.6667, 0.1643], ["Ga", 0.3333, 1.0, 0.1643], ["Ga", 0.1667, 0.1667, 0.1643], ["Ga", 0.3333, 0.5, 0.1643], ["Ga", 0.5, 0.8333, 0.1643], ["Ga", 0.5, 0.3333, 0.1643], ["Ga", 0.6667, 0.6667, 0.1643], ["Ga", 0.8333, 1.0, 0.1643], ["Ga", 0.6667, 0.1667, 0.1643], ["Ga", 0.8333, 0.5, 0.1643], ["Ga", 0.0, 0.8333, 0.1643], ["Ga", 1.0, 0.3333, 0.1643], ["N", 0.0, 0.5, 0.1778], ["N", 0.1667, 0.8333, 0.1778], ["N", 0.0, 0.0, 0.1778], ["N", 0.1667, 0.3333, 0.1778], ["N", 0.3333, 0.6667, 0.1778], ["N", 0.3333, 0.1667, 0.1778], ["N", 0.5, 0.5, 0.1778], ["N", 0.6667, 0.8333, 0.1778], ["N", 0.5, 0.0, 0.1778], ["N", 0.6667, 0.3333, 0.1778], ["N", 0.8333, 0.6667, 0.1778], ["N", 0.8333, 0.1667, 0.1778], ["Ga", 0.0, 0.5, 0.2191], ["Ga", 0.1667, 0.8333, 0.2191], ["Ga", 0.0, 0.0, 0.2191], ["Ga", 0.1667, 0.3333, 0.2191], ["Ga", 0.3333, 0.6667, 0.2191], ["Ga", 0.3333, 0.1667, 0.2191], ["Ga", 0.5, 0.5, 0.2191], ["Ga", 0.6667, 0.8333, 0.2191], ["Ga", 0.5, 0.0, 0.2191], ["Ga", 0.6667, 0.3333, 0.2191], ["Ga", 0.8333, 0.6667, 0.2191], ["Ga", 0.8333, 0.1667, 0.2191], ["N", 0.1667, 0.6667, 0.2326], ["N", 0.3333, 1.0, 0.2326], ["N", 0.1667, 0.1667, 0.2326], ["N", 0.3333, 0.5, 0.2326], ["N", 0.5, 0.8333, 0.2326], ["N", 0.5, 0.3333, 0.2326], ["N", 0.6667, 0.6667, 0.2326], ["N", 0.8333, 1.0, 0.2326], ["N", 0.6667, 0.1667, 0.2326], ["N", 0.8333, 0.5, 0.2326], ["N", 0.0, 0.8333, 0.2326], ["N", 1.0, 0.3333, 0.2326], ["H", 0.3333, 1.0, 0.2541], ["H", 0.1667, 0.1667, 0.2541], ["H", 0.3333, 0.5, 0.2541], ["H", 0.5, 0.8333, 0.2541], ["H", 0.6667, 0.6667, 0.2541], ["H", 0.6667, 0.1667, 0.2541], ["H", 0.8333, 0.5, 0.2541], ["H", 0.0, 0.8333, 0.2541], ["H", 1.0, 0.3333, 0.2541], ["O", 0.4148, 0.896, 0.6264], ["O", 0.3621, 0.995, 0.6716], ["O", 0.3178, 0.1985, 0.9606], ["O", 0.2765, 0.6413, 0.8319], ["O", 0.7188, 0.2083, 0.9292], ["O", 0.0219, 0.9934, 0.8241], ["Si", 0.8969, 0.0872, 0.7517], ["O", 0.0185, 0.7275, 0.7501], ["O", 0.7405, 0.521, 0.8222], ["O", 0.9889, 0.9897, 0.9649], ["Si", 0.9071, 0.1464, 0.8673], ["O", 0.0853, 0.4888, 0.899], ["Si", 0.9105, 0.8405, 0.8368], ["O", 0.4394, 0.2362, 0.8937], ["O", 0.1452, 0.6071, 0.7228], ["Si", 0.515, 0.0582, 0.6854], ["Si", 0.2401, 0.6206, 0.696], ["O", 0.695, 0.8587, 0.6295], ["Si", 0.9324, 0.4359, 0.8877], ["Si", 0.1692, 0.5837, 0.806], ["Si", 0.5322, 0.2453, 0.7788], ["O", 0.4009, 0.0532, 0.8553], ["O", 0.9773, 0.7439, 0.829], ["O", 0.5935, 0.6128, 0.6848], ["O", 0.562, 0.0205, 0.8139], ["O", 0.9673, 0.6551, 0.6776], ["O", 0.1272, 0.3376, 0.6305], ["O", 0.2734, 0.7442, 0.6745], ["O", 0.673, 0.8223, 0.7158], ["Si", 0.154, 0.7117, 0.748], ["O", 0.9026, 0.5115, 0.8615], ["O", 0.926, 0.4069, 0.9612], ["O", 0.55, 0.374, 0.6693], ["O", 0.9823, 0.0937, 0.8931], ["O", 0.1826, 0.3394, 0.9657], ["O", 0.0387, 0.2431, 0.7552], ["Si", 0.9939, 0.8543, 0.9533], ["Si", 0.0192, 0.9655, 0.8924], ["Si", 0.5091, 0.7602, 0.9385], ["O", 0.8368, 0.9933, 0.6755], ["O", 0.5171, 0.0521, 0.9648], ["O", 0.3676, 0.7113, 0.9576], ["Si", 0.648, 0.0626, 0.9469], ["O", 0.5714, 0.9272, 0.9263], ["Sr", 0.893, 0.3389, 0.6603], ["O", 0.3234, 0.4039, 0.762], ["O", 0.399, 0.119, 0.7616], ["O", 0.99, 0.8711, 0.9196], ["Si", 0.7269, 0.9715, 0.7002], ["Si", 0.1691, 0.3277, 0.7765], ["O", 0.5521, 0.5345, 0.6283], ["Si", 0.3333, 0.1409, 0.8703], ["Sr", 0.1237, 0.9531, 0.7766], ["Si", 0.127, 0.1615, 0.8295], ["O", 0.8116, 0.0943, 0.7234], ["O", 0.5041, 0.1001, 0.7171], ["Si", 0.6397, 0.5915, 0.8256], ["O", 0.003, 0.5382, 0.8116], ["Si", 0.9873, 0.6691, 0.6445], ["O", 0.6718, 0.3789, 0.9605], ["O", 0.8806, 0.2672, 0.8808], ["Si", 0.4255, 0.0063, 0.7441], ["Sr", 0.5599, 0.8217, 0.849], ["O", 0.208, 0.6749, 0.7767], ["Si", 0.8347, 0.994, 0.6405], ["Sr", 0.5748, 0.494, 0.9091], ["Sr", 0.0013, 0.2529, 0.9329], ["Sr", 0.2859, 0.5027, 0.8779], ["Si", 0.7882, 0.3691, 0.9422], ["O", 0.5393, 0.5643, 0.7978], ["O", 0.2772, 0.8714, 0.7381], ["O", 0.8286, 0.1354, 0.6307], ["O", 0.1507, 0.4331, 0.796], ["O", 0.9093, 0.8537, 0.8703], ["O", 0.3161, 0.6093, 0.6311], ["O", 0.3478, 0.4316, 0.6649], ["O", 0.4262, 0.1845, 0.6278], ["O", 0.7806, 0.0853, 0.9654], ["O", 0.2865, 0.9402, 0.8062], ["Si", 0.2399, 0.467, 0.6488], ["O", 0.8694, 0.7021, 0.9625], ["O", 0.6316, 0.7787, 0.9602], ["O", 0.0016, 0.54, 0.6302], ["O", 0.1721, 0.2095, 0.7972], ["O", 0.1545, 0.4787, 0.677], ["O", 0.0436, 0.2271, 0.8455], ["O", 0.8723, 0.6905, 0.6286], ["O", 0.4853, 0.2133, 0.8115], ["O", 0.7756, 0.0165, 0.8551], ["O", 0.4879, 0.6728, 0.9095], ["O", 0.5572, 0.5938, 0.7407], ["Sr", 0.3452, 0.0377, 0.9306], ["O", 0.5288, 0.9629, 0.7599], ["Si", 0.5651, 0.2751, 0.6461], ["Si", 0.5413, 0.6642, 0.7118], ["O", 0.6668, 0.2227, 0.7754], ["O", 0.1464, 0.868, 0.9613], ["O", 0.5881, 0.9628, 0.6871], ["O", 0.1504, 0.8129, 0.6344], ["O", 0.9783, 0.0037, 0.6303], ["Si", 0.5128, 0.4927, 0.6603], ["Si", 0.3149, 0.341, 0.9497], ["Si", 0.3027, 0.8598, 0.6508], ["O", 0.9402, 0.9705, 0.7488], ["O", 0.2679, 0.2051, 0.8473], ["O", 0.554, 0.5688, 0.8541], ["O", 0.5603, 0.3898, 0.7659], ["O", 0.4641, 0.4724, 0.96], ["O", 0.3891, 0.6452, 0.7082], ["Si", 0.6448, 0.0676, 0.7828], ["O", 0.7525, 0.7662, 0.8241], ["O", 0.8303, 0.4515, 0.9119], ["Sr", 0.8853, 0.7549, 0.7124], ["O", 0.789, 0.0658, 0.7787], ["Si", 0.9051, 0.5734, 0.8306], ["Si", 0.4239, 0.0473, 0.8213], ["Si", 0.4914, 0.4891, 0.7671], ["O", 0.6206, 0.1916, 0.6669], ["O", 0.2892, 0.3515, 0.9169], ["O", 0.1846, 0.0217, 0.8861], ["O", 0.7048, 0.3564, 0.6273]]}, "structure_after_r2scan": {"lattice_angstrom": [[9.567, 5.524, 0.0], [-9.567, 5.524, 0.0], [0.0, 0.0, 47.41]], "sites_fractional": [["Ga", 0.002, 0.5052, 0.5914], ["Ga", 0.168, 0.8337, 0.5909], ["Ga", 0.0026, 0.0011, 0.5922], ["Ga", 0.1632, 0.3318, 0.5921], ["Ga", 0.3368, 0.6624, 0.5936], ["Ga", 0.3478, 0.1721, 0.5923], ["Ga", 0.5069, 0.5042, 0.5909], ["Ga", 0.6709, 0.834, 0.5917], ["Ga", 0.4922, 0.9878, 0.5925], ["Ga", 0.6735, 0.337, 0.5893], ["Ga", 0.8353, 0.6688, 0.5914], ["Ga", 0.8315, 0.1625, 0.5911], ["N", 0.1728, 0.669, 0.5789], ["N", 0.3329, 0.9994, 0.5784], ["N", 0.1745, 0.1688, 0.5803], ["N", 0.3343, 0.4957, 0.5785], ["N", 0.501, 0.8273, 0.5784], ["N", 0.5067, 0.3383, 0.5772], ["N", 0.672, 0.6703, 0.5775], ["N", 0.8373, 0.0014, 0.5769], ["N", 0.6612, 0.1593, 0.5793], ["N", 0.838, 0.5041, 0.5769], ["N", 0.0049, 0.8368, 0.5781], ["N", 0.9968, 0.3345, 0.5786], ["Ga", 0.1681, 0.6671, 0.5374], ["Ga", 0.3333, 0.0001, 0.5371], ["Ga", 0.1679, 0.167, 0.538], ["Ga", 0.3336, 0.4996, 0.5374], ["Ga", 0.5001, 0.832, 0.5374], ["Ga", 0.5005, 0.3343, 0.5366], ["Ga", 0.6677, 0.6676, 0.5369], ["Ga", 0.8336, 0.9998, 0.5367], ["Ga", 0.6655, 0.1647, 0.5374], ["Ga", 0.8343, 0.5012, 0.5365], ["Ga", 0.0006, 0.8341, 0.5371], ["Ga", 0.9993, 0.3336, 0.5372], ["N", 0.0, 0.5, 0.5235], ["N", 0.1667, 0.8333, 0.5235], ["N", 0.0, 0.0, 0.5235], ["N", 0.1667, 0.3333, 0.5235], ["N", 0.3333, 0.6667, 0.5235], ["N", 0.3333, 0.1667, 0.5235], ["N", 0.5, 0.5, 0.5235], ["N", 0.6667, 0.8333, 0.5235], ["N", 0.5, 0.0, 0.5235], ["N", 0.6667, 0.3333, 0.5235], ["N", 0.8333, 0.6667, 0.5235], ["N", 0.8333, 0.1667, 0.5235], ["Ga", 0.0, 0.5, 0.4822], ["Ga", 0.1667, 0.8333, 0.4822], ["Ga", 0.0, 0.0, 0.4822], ["Ga", 0.1667, 0.3333, 0.4822], ["Ga", 0.3333, 0.6667, 0.4822], ["Ga", 0.3333, 0.1667, 0.4822], ["Ga", 0.5, 0.5, 0.4822], ["Ga", 0.6667, 0.8333, 0.4822], ["Ga", 0.5, 0.0, 0.4822], ["Ga", 0.6667, 0.3333, 0.4822], ["Ga", 0.8333, 0.6667, 0.4822], ["Ga", 0.8333, 0.1667, 0.4822], ["N", 0.1667, 0.6667, 0.4687], ["N", 0.3333, 1.0, 0.4687], ["N", 0.1667, 0.1667, 0.4687], ["N", 0.3333, 0.5, 0.4687], ["N", 0.5, 0.8333, 0.4687], ["N", 0.5, 0.3333, 0.4687], ["N", 0.6667, 0.6667, 0.4687], ["N", 0.8333, 1.0, 0.4687], ["N", 0.6667, 0.1667, 0.4687], ["N", 0.8333, 0.5, 0.4687], ["N", 0.0, 0.8333, 0.4687], ["N", 1.0, 0.3333, 0.4687], ["Ga", 0.1667, 0.6667, 0.4275], ["Ga", 0.3333, 1.0, 0.4275], ["Ga", 0.1667, 0.1667, 0.4275], ["Ga", 0.3333, 0.5, 0.4275], ["Ga", 0.5, 0.8333, 0.4275], ["Ga", 0.5, 0.3333, 0.4275], ["Ga", 0.6667, 0.6667, 0.4275], ["Ga", 0.8333, 1.0, 0.4275], ["Ga", 0.6667, 0.1667, 0.4275], ["Ga", 0.8333, 0.5, 0.4275], ["Ga", 0.0, 0.8333, 0.4275], ["Ga", 1.0, 0.3333, 0.4275], ["N", 0.0, 0.5, 0.414], ["N", 0.1667, 0.8333, 0.414], ["N", 0.0, 0.0, 0.414], ["N", 0.1667, 0.3333, 0.414], ["N", 0.3333, 0.6667, 0.414], ["N", 0.3333, 0.1667, 0.414], ["N", 0.5, 0.5, 0.414], ["N", 0.6667, 0.8333, 0.414], ["N", 0.5, 0.0, 0.414], ["N", 0.6667, 0.3333, 0.414], ["N", 0.8333, 0.6667, 0.414], ["N", 0.8333, 0.1667, 0.414], ["Ga", 0.0, 0.5, 0.3727], ["Ga", 0.1667, 0.8333, 0.3727], ["Ga", 0.0, 0.0, 0.3727], ["Ga", 0.1667, 0.3333, 0.3727], ["Ga", 0.3333, 0.6667, 0.3727], ["Ga", 0.3333, 0.1667, 0.3727], ["Ga", 0.5, 0.5, 0.3727], ["Ga", 0.6667, 0.8333, 0.3727], ["Ga", 0.5, 0.0, 0.3727], ["Ga", 0.6667, 0.3333, 0.3727], ["Ga", 0.8333, 0.6667, 0.3727], ["Ga", 0.8333, 0.1667, 0.3727], ["N", 0.1667, 0.6667, 0.3592], ["N", 0.3333, 1.0, 0.3592], ["N", 0.1667, 0.1667, 0.3592], ["N", 0.3333, 0.5, 0.3592], ["N", 0.5, 0.8333, 0.3592], ["N", 0.5, 0.3333, 0.3592], ["N", 0.6667, 0.6667, 0.3592], ["N", 0.8333, 1.0, 0.3592], ["N", 0.6667, 0.1667, 0.3592], ["N", 0.8333, 0.5, 0.3592], ["N", 0.0, 0.8333, 0.3592], ["N", 1.0, 0.3333, 0.3592], ["H", 0.3333, 1.0, 0.3377], ["H", 0.1667, 0.1667, 0.3377], ["H", 0.3333, 0.5, 0.3377], ["H", 0.5, 0.8333, 0.3377], ["H", 0.6667, 0.6667, 0.3377], ["H", 0.6667, 0.1667, 0.3377], ["H", 0.8333, 0.5, 0.3377], ["H", 0.0, 0.8333, 0.3377], ["H", 1.0, 0.3333, 0.3377], ["Ga", 0.988, 0.4882, 0.9979], ["Ga", 0.1614, 0.8331, 0.9996], ["Ga", 0.9973, 0.0016, 0.0033], ["Ga", 0.1668, 0.3362, 0.0042], ["Ga", 0.3371, 0.673, 0.9961], ["Ga", 0.3279, 0.1693, 0.9999], ["Ga", 0.4974, 0.5011, 0.9986], ["Ga", 0.6641, 0.8294, 0.998], ["Ga", 0.4993, 0.0051, 0.0025], ["Ga", 0.6626, 0.3383, 0.9994], ["Ga", 0.833, 0.6683, 0.0005], ["Ga", 0.8251, 0.1567, 0.0021], ["N", 0.1615, 0.6615, 0.0097], ["N", 0.3287, 0.0012, 0.0129], ["N", 0.165, 0.1675, 0.0154], ["N", 0.3353, 0.5085, 0.0134], ["N", 0.5, 0.8368, 0.013], ["N", 0.4962, 0.3338, 0.0132], ["N", 0.6639, 0.6634, 0.013], ["N", 0.8266, 0.9924, 0.0151], ["N", 0.667, 0.174, 0.0142], ["N", 0.8319, 0.5007, 0.0132], ["N", 0.9992, 0.8334, 0.0152], ["N", 0.9938, 0.3279, 0.0137], ["Ga", 0.1664, 0.6654, 0.0531], ["Ga", 0.3321, 0.0003, 0.0546], ["Ga", 0.1669, 0.1663, 0.0558], ["Ga", 0.3354, 0.503, 0.0545], ["Ga", 0.5003, 0.833, 0.0542], ["Ga", 0.4998, 0.3338, 0.0544], ["Ga", 0.6663, 0.6663, 0.0542], ["Ga", 0.8317, 0.998, 0.0555], ["Ga", 0.667, 0.1685, 0.0551], ["Ga", 0.8334, 0.5003, 0.0544], ["Ga", 0.9998, 0.8328, 0.0554], ["Ga", 0.9987, 0.3329, 0.055], ["N", 0.0, 0.5, 0.0683], ["N", 0.1667, 0.8333, 0.0683], ["N", 0.0, 0.0, 0.0683], ["N", 0.1667, 0.3333, 0.0683], ["N", 0.3333, 0.6667, 0.0683], ["N", 0.3333, 0.1667, 0.0683], ["N", 0.5, 0.5, 0.0683], ["N", 0.6667, 0.8333, 0.0683], ["N", 0.5, 0.0, 0.0683], ["N", 0.6667, 0.3333, 0.0683], ["N", 0.8333, 0.6667, 0.0683], ["N", 0.8333, 0.1667, 0.0683], ["Ga", 0.0, 0.5, 0.1096], ["Ga", 0.1667, 0.8333, 0.1096], ["Ga", 0.0, 0.0, 0.1096], ["Ga", 0.1667, 0.3333, 0.1096], ["Ga", 0.3333, 0.6667, 0.1096], ["Ga", 0.3333, 0.1667, 0.1096], ["Ga", 0.5, 0.5, 0.1096], ["Ga", 0.6667, 0.8333, 0.1096], ["Ga", 0.5, 0.0, 0.1096], ["Ga", 0.6667, 0.3333, 0.1096], ["Ga", 0.8333, 0.6667, 0.1096], ["Ga", 0.8333, 0.1667, 0.1096], ["N", 0.1667, 0.6667, 0.1231], ["N", 0.3333, 1.0, 0.1231], ["N", 0.1667, 0.1667, 0.1231], ["N", 0.3333, 0.5, 0.1231], ["N", 0.5, 0.8333, 0.1231], ["N", 0.5, 0.3333, 0.1231], ["N", 0.6667, 0.6667, 0.1231], ["N", 0.8333, 1.0, 0.1231], ["N", 0.6667, 0.1667, 0.1231], ["N", 0.8333, 0.5, 0.1231], ["N", 0.0, 0.8333, 0.1231], ["N", 1.0, 0.3333, 0.1231], ["Ga", 0.1667, 0.6667, 0.1643], ["Ga", 0.3333, 1.0, 0.1643], ["Ga", 0.1667, 0.1667, 0.1643], ["Ga", 0.3333, 0.5, 0.1643], ["Ga", 0.5, 0.8333, 0.1643], ["Ga", 0.5, 0.3333, 0.1643], ["Ga", 0.6667, 0.6667, 0.1643], ["Ga", 0.8333, 1.0, 0.1643], ["Ga", 0.6667, 0.1667, 0.1643], ["Ga", 0.8333, 0.5, 0.1643], ["Ga", 0.0, 0.8333, 0.1643], ["Ga", 1.0, 0.3333, 0.1643], ["N", 0.0, 0.5, 0.1778], ["N", 0.1667, 0.8333, 0.1778], ["N", 0.0, 0.0, 0.1778], ["N", 0.1667, 0.3333, 0.1778], ["N", 0.3333, 0.6667, 0.1778], ["N", 0.3333, 0.1667, 0.1778], ["N", 0.5, 0.5, 0.1778], ["N", 0.6667, 0.8333, 0.1778], ["N", 0.5, 0.0, 0.1778], ["N", 0.6667, 0.3333, 0.1778], ["N", 0.8333, 0.6667, 0.1778], ["N", 0.8333, 0.1667, 0.1778], ["Ga", 0.0, 0.5, 0.2191], ["Ga", 0.1667, 0.8333, 0.2191], ["Ga", 0.0, 0.0, 0.2191], ["Ga", 0.1667, 0.3333, 0.2191], ["Ga", 0.3333, 0.6667, 0.2191], ["Ga", 0.3333, 0.1667, 0.2191], ["Ga", 0.5, 0.5, 0.2191], ["Ga", 0.6667, 0.8333, 0.2191], ["Ga", 0.5, 0.0, 0.2191], ["Ga", 0.6667, 0.3333, 0.2191], ["Ga", 0.8333, 0.6667, 0.2191], ["Ga", 0.8333, 0.1667, 0.2191], ["N", 0.1667, 0.6667, 0.2326], ["N", 0.3333, 1.0, 0.2326], ["N", 0.1667, 0.1667, 0.2326], ["N", 0.3333, 0.5, 0.2326], ["N", 0.5, 0.8333, 0.2326], ["N", 0.5, 0.3333, 0.2326], ["N", 0.6667, 0.6667, 0.2326], ["N", 0.8333, 1.0, 0.2326], ["N", 0.6667, 0.1667, 0.2326], ["N", 0.8333, 0.5, 0.2326], ["N", 0.0, 0.8333, 0.2326], ["N", 1.0, 0.3333, 0.2326], ["H", 0.3333, 1.0, 0.2541], ["H", 0.1667, 0.1667, 0.2541], ["H", 0.3333, 0.5, 0.2541], ["H", 0.5, 0.8333, 0.2541], ["H", 0.6667, 0.6667, 0.2541], ["H", 0.6667, 0.1667, 0.2541], ["H", 0.8333, 0.5, 0.2541], ["H", 0.0, 0.8333, 0.2541], ["H", 1.0, 0.3333, 0.2541], ["O", 0.4197, 0.9018, 0.6273], ["O", 0.3601, 0.993, 0.6729], ["O", 0.3165, 0.1954, 0.9607], ["O", 0.2765, 0.6375, 0.8323], ["O", 0.7189, 0.2057, 0.9289], ["O", 0.0238, 0.9931, 0.8245], ["Si", 0.8965, 0.0834, 0.753], ["O", 0.0234, 0.7264, 0.7509], ["O", 0.7415, 0.5196, 0.8222], ["O", 0.9897, 0.9884, 0.9649], ["Si", 0.9019, 0.1419, 0.8664], ["O", 0.0782, 0.4739, 0.8988], ["Si", 0.9113, 0.8396, 0.8368], ["O", 0.4376, 0.237, 0.8948], ["O", 0.1498, 0.6064, 0.7233], ["Si", 0.514, 0.0564, 0.6863], ["Si", 0.2431, 0.6205, 0.6961], ["O", 0.6955, 0.8598, 0.6298], ["Si", 0.9271, 0.4287, 0.8871], ["Si", 0.1695, 0.581, 0.8064], ["Si", 0.5321, 0.2444, 0.7796], ["O", 0.4, 0.0558, 0.8563], ["O", 0.9781, 0.7434, 0.8287], ["O", 0.5942, 0.6082, 0.6847], ["O", 0.5629, 0.0233, 0.8149], ["O", 0.9692, 0.6549, 0.6778], ["O", 0.1284, 0.3387, 0.6304], ["O", 0.276, 0.7442, 0.6747], ["O", 0.6776, 0.8196, 0.7151], ["Si", 0.1588, 0.7106, 0.7485], ["O", 0.9065, 0.5137, 0.8615], ["O", 0.9257, 0.4072, 0.961], ["O", 0.5479, 0.3689, 0.6696], ["O", 0.9762, 0.0903, 0.8926], ["O", 0.1798, 0.3353, 0.9659], ["O", 0.0397, 0.2387, 0.7557], ["Si", 0.9918, 0.8518, 0.9533], ["Si", 0.0154, 0.9635, 0.8926], ["Si", 0.5086, 0.7577, 0.9388], ["O", 0.8373, 0.0018, 0.6755], ["O", 0.5174, 0.0487, 0.9644], ["O", 0.3664, 0.7098, 0.9577], ["Si", 0.6488, 0.06, 0.9466], ["O", 0.5732, 0.924, 0.9261], ["Sr", 0.8943, 0.3374, 0.6603], ["O", 0.3237, 0.4043, 0.7622], ["O", 0.3997, 0.1162, 0.7626], ["O", 0.9848, 0.8683, 0.9196], ["Si", 0.7279, 0.9711, 0.7008], ["Si", 0.1698, 0.3257, 0.7769], ["O", 0.5529, 0.5301, 0.6283], ["Si", 0.3314, 0.1423, 0.8714], ["Sr", 0.1254, 0.9506, 0.7774], ["Si", 0.1272, 0.1614, 0.8299], ["O", 0.8108, 0.0895, 0.7247], ["O", 0.5058, 0.1017, 0.7179], ["Si", 0.6411, 0.5905, 0.8254], ["O", 0.0037, 0.5376, 0.8113], ["Si", 0.9892, 0.6685, 0.6447], ["O", 0.67, 0.3754, 0.9601], ["O", 0.8696, 0.2606, 0.8788], ["Si", 0.4286, 0.006, 0.745], ["Sr", 0.5562, 0.8165, 0.8469], ["O", 0.2128, 0.6737, 0.7772], ["Si", 0.8348, 0.9967, 0.6405], ["Sr", 0.5762, 0.4926, 0.911], ["Sr", 0.0035, 0.2552, 0.9323], ["Sr", 0.2868, 0.4999, 0.8785], ["Si", 0.7874, 0.3662, 0.9419], ["O", 0.5419, 0.5647, 0.7975], ["O", 0.2821, 0.8696, 0.7386], ["O", 0.8285, 0.137, 0.6303], ["O", 0.1494, 0.4299, 0.7964], ["O", 0.909, 0.8499, 0.8703], ["O", 0.3184, 0.6101, 0.6311], ["O", 0.348, 0.4297, 0.6647], ["O", 0.4243, 0.1818, 0.6281], ["O", 0.7818, 0.0853, 0.9653], ["O", 0.2874, 0.9394, 0.8076], ["Si", 0.2415, 0.4674, 0.6487], ["O", 0.8664, 0.6999, 0.9625], ["O", 0.6306, 0.777, 0.9607], ["O", 0.0024, 0.5388, 0.6304], ["O", 0.1752, 0.2095, 0.7977], ["O", 0.1569, 0.4791, 0.6771], ["O", 0.0405, 0.2249, 0.8452], ["O", 0.8743, 0.6897, 0.6288], ["O", 0.485, 0.2143, 0.8122], ["O", 0.7743, 0.0102, 0.8537], ["O", 0.4865, 0.6672, 0.9104], ["O", 0.5588, 0.5926, 0.7406], ["Sr", 0.3425, 0.033, 0.931], ["O", 0.5323, 0.9642, 0.761], ["Si", 0.5636, 0.2706, 0.6463], ["Si", 0.5442, 0.6622, 0.7115], ["O", 0.6679, 0.2241, 0.7763], ["O", 0.1437, 0.8639, 0.9611], ["O", 0.5859, 0.9601, 0.6888], ["O", 0.1527, 0.8122, 0.6346], ["O", 0.9782, 0.006, 0.6302], ["Si", 0.5126, 0.4885, 0.6602], ["Si", 0.3115, 0.3366, 0.9499], ["Si", 0.3049, 0.8607, 0.6512], ["O", 0.9369, 0.9644, 0.7507], ["O", 0.2674, 0.2068, 0.8482], ["O", 0.5534, 0.5682, 0.8536], ["O", 0.5586, 0.3871, 0.7659], ["O", 0.4609, 0.4689, 0.96], ["O", 0.3927, 0.645, 0.7081], ["Si", 0.6472, 0.0699, 0.784], ["O", 0.7539, 0.7649, 0.8238], ["O", 0.8279, 0.4473, 0.9115], ["Sr", 0.8879, 0.7504, 0.7138], ["O", 0.7911, 0.0672, 0.7802], ["Si", 0.9065, 0.5732, 0.8304], ["Si", 0.4244, 0.0492, 0.8224], ["Si", 0.4916, 0.4879, 0.767], ["O", 0.619, 0.187, 0.6672], ["O", 0.2826, 0.3456, 0.9172], ["O", 0.1819, 0.0226, 0.8868], ["O", 0.7037, 0.3525, 0.6277]]}, "definitions": "The barrier for holes is the channel's valence edge less the insulator's, and that for electrons is the insulator's conduction edge less the channel's. By our own rule, the glass's valence edge passes over one filled level for every 20 anions, which in oxides usually puts it 0.2 to 0.7 eV under the highest, and with nitrogen can put it further. Its conduction edge passes over up to as many empty levels that are spread over fewer than ten atoms.", "run_times": ["r²SCAN and HSE06 on the channel's crystal (4 atoms): 11 s on 16 vCPUs (Intel Xeon).", "melt, quench and vibrations of the glass with PET-MAD, 6 runs (112 atoms): 2,653 to 2,902 s each on 4 vCPUs (AMD EPYC).", "r²SCAN relaxation of the glass in the DFT code, 6 runs (112 atoms): 242 to 534 s each on 16 vCPUs (AMD EPYC, Intel Xeon).", "levels of the glass in the DFT code, once with HSE06 and twice with dielectric-dependent PBE0, 6 runs (112 atoms): 227 to 497 s each on 16 vCPUs (AMD EPYC, Intel Xeon).", "melt and quench of the insulator on the channel with PET-MAD, 10 runs (289 atoms): 871 to 1,677 s each on 16 vCPUs (AMD EPYC, Intel Xeon).", "r²SCAN relaxation of the stack in the DFT code, 10 runs (379 atoms): 331 to 816 s each on 16 vCPUs (AMD EPYC, Intel Xeon)."]}